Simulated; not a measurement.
{"formula": "Sr2Au7Ga12", "space_group": "P-3", "property": "Bader charges", "method": {"name": "r²SCAN, with Bader's analysis of the density", "program": "our DFT code", "known_error": "In our tests on over 100 crystals, our DFT code's and VASP's mean charges of an element differed by 0.01 e in the median, and by about 0.3 e at most, in perchlorates, where our DFT code's match a calculation with all the electrons."}, "notes": ["Sites are numbered by element in the order of the structure's list, and are given only where an element's atoms differ by 0.05 e or more.", "A Bader charge is not an oxidation state: in a salt it's usually smaller, and in an alloy it also counts how the atoms share the space.", "Our own script averages the atoms' charges, and gives any maximum of the density on a bond between two like atoms of a non-metal or metalloid to those atoms.", "Electrons between the atoms, as in an electride, count as an atom's unless the density has a maximum there.", "The values leave out spin–orbit coupling."], "structure": {"cell": {"a": 10.496, "c": 4.304}, "sites": [["Sr", "2d", "1/3", "2/3", 0.2388], ["Au", "1a", 0, 0, 0], ["Au", "6g", 0.106, 0.4055, 0.7244], ["Ga", "6g", 0.0617, 0.6279, 0.7637], ["Ga", "6g", 0.1264, 0.8626, 0.2386]], "relaxed_in": "r²SCAN", "starting_structure": "a calculated one from the Alexandria database"}, "values": {"mean_charges_e": {"Sr": 1.44, "Au": -1.13, "Ga": 0.42}, "charges_of_unlike_sites_e": {"Au1": -0.87, "Au2": -1.17, "Ga1": 0.36, "Ga2": 0.48}, "mean_basin_volumes_Å3": {"Sr": 18.8, "Au": 25.4, "Ga": 16.2}}, "ground_state": {"method": "r²SCAN", "program": "our DFT code", "energy_above_hull_meV_per_atom": 45, "magnetic_order": "none"}, "run_times": {"this_property": ["Our DFT code, r²SCAN single point with Bader charges (21 atoms, 300 k-points): 53 s on 16 vCPUs (Intel Xeon)."]}}